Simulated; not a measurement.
{"material": "Im-3m Mo(110) on Pnma NiSi(001)", "family": "joints between two conductors", "design": {"substrate": "NiSi", "film": "Mo", "fit": 1}, "method": "One abrupt interface between two stoichiometric slabs in vacuum, at 0 K, with the film strained to the substrate. Indices are on the axes of each space group's standard setting. Each crystal was relaxed beforehand in r²SCAN+rVV10 in VASP. The learned potential PET-MAD ranked its faces and endings, and with D3 chose the arrangement, and but for magnetic metals and some other magnets set the film's thinning and inner displacements and each slab's far face, which DFT holds as they are. r²SCAN+rVV10 in our DFT code (PAW, 480 eV, dipole correction) relaxed up to 6 Å on each side of the interface, and the same atoms of each slab alone, for up to three pairs of endings. The values are those of the pair with the highest work of separation less the cost of its two cuts, which is the potential's less what the bare slabs gain in DFT.", "check_against_measurements": {"summary": "The works were compared with published values for 30 pairs. The 6 pairs of solid elements, whose values rest on estimated surface energies, were 0.27 J/m² off (root mean square), but the 24 of a metal on a carbide, nitride or boride, mostly measured as liquid drops and then raised by 28% (the median by which the solid metals' calculated surface energies exceed their liquids' measured surface tensions), were 1.3 J/m² too high on average, and their differences hardly beat predicting none (1.15 against 1.26 J/m²). The work functions of 41 faces, nearly all of elements, were 0.31 eV off, and 0.11 eV too low on average. Works between other compounds, and the distance, are unchecked. About a fifth of the library was added after this comparison: most of its magnets, ordered alloys and semimetals, every crystal of over 24 atoms, and those with Pr, Nd or a noble gas.", "properties": {"work of separation": {"bar": "missed, with an error in a change of 1.18 J/m², against a bar of 0.45 and 1.44 for predicting no change", "least_change_taken_as_resolved": "1.45 J/m²"}, "contact potential": {"bar": "missed, with an error in a change of 0.41 eV, against a bar of 0.30 and 0.82 for predicting no change", "least_change_taken_as_resolved": "0.45 eV"}}}, "warnings": ["Nothing tests how far the two crystals would react in time, or whether this interface could be grown. Other faces, endings or oxygen contents can give very different values."], "substrate": {"formula": "NiSi", "space_group": "Pnma", "lattice_lengths_A": [5.109, 3.329, 5.567], "face": "(001)", "cells_in_the_ending": 1, "outer_planes_before_relaxing": "Si, Ni at 0.6 Å, Ni at 1.3 Å, Si at 1.9 Å", "on_the_relaxed_bare_face": "each element's outermost atom lies at a depth of 0.0 Å for Si and 0.6 Å for Ni", "bare_work_function_eV": 4.66}, "film": {"formula": "Mo", "space_group": "Im-3m", "lattice_lengths_A": [3.149, 3.149, 3.149], "face": "(110)", "cells_in_the_ending": 1, "outer_planes_before_relaxing": "Mo, Mo at 2.2 Å", "note": "The lattice lengths are the unstrained crystal's, and the bare levels the strained film's.", "bare_work_function_eV": 4.76}, "fit": "10 cells of Mo(110) on 4 of NiSi(001), with [001] along [1-10], in 68.0 Å² and 140 atoms; the film is strained by +0.9% and −3.8% in the plane and +0.9% along its normal", "values": {"work_of_separation_J_per_m2": 4.17, "shortest_distance_across_A": 2.42, "contact_potential_eV": 0.09}, "standard_errors": {}, "definitions": {"work_of_separation_J_per_m2": "The energy to part the interface into two relaxed slabs, with the film still strained.", "shortest_distance_across_A": "The shortest distance between an atom of the substrate and one of the film.", "contact_potential_eV": "The film's work function less the substrate's, on the bare faces that join."}, "search": ["the learned potential PET-MAD, with D3's dispersion, relaxed 32 placings, and has a work of separation of 4.46 J/m² for this one", "NiSi ends, before relaxing and in one cell of its face, in Si, Ni at 0.6 Å, Ni at 1.3 Å, Si at 1.9 Å"], "other_endings": [], "bonding": "shortest distance across 2.42 Å (Mo–Si, the film's atom first); contacts within 1.17 times their covalent radii and 0.7 Å of both atoms' shortest: Mo–Si 20.6 per nm² at 2.42–3.07 Å, Mo–Ni 27.9 per nm² at 2.61–3.15 Å", "structure": {"cell_A": [[3.329, 5.109, 0.0], [-9.986, 5.109, 0.0], [0.0, 0.0, 40.32]], "symbols": "Si Ni Ni Si Si Ni Ni Si Si Ni Ni Si Si Ni Ni Si Si Ni Ni Si Si Ni Ni Si Si Ni Ni Si Si Ni Ni Si Si Ni Ni Si Si Ni Ni Si Si Ni Ni Si Si Ni Ni Si Si Ni Ni Si Si Ni Ni Si Si Ni Ni Si Si Ni Ni Si Si Ni Ni Si Si Ni Ni Si Si Ni Ni Si Si Ni Ni Si Mo Mo Mo Mo Mo Mo Mo Mo Mo Mo Mo Mo Mo Mo Mo Mo Mo Mo Mo Mo Mo Mo Mo Mo Mo Mo Mo Mo Mo Mo Mo Mo Mo Mo Mo Mo Mo Mo Mo Mo Mo Mo Mo Mo Mo Mo Mo Mo Mo Mo Mo Mo Mo Mo Mo Mo Mo Mo Mo Mo", "substrate_atoms": 80, "positions_from_the_learned_potential_A": [[-4.16, 6.04, 7.46], [-5.83, 7.53, 7.87], [-9.15, 5.02, 8.53], [-4.16, 8.57, 9.01], [-5.82, 6.72, 10.03], [-4.16, 5.13, 10.58], [-4.16, 7.71, 11.24], [-5.82, 9.3, 11.84], [-4.16, 6.02, 12.75], [-5.82, 7.62, 13.34], [-9.15, 5.07, 14.02], [-4.16, 8.58, 14.61], [-5.79, 6.74, 15.56], [-4.11, 5.18, 16.16], [-4.08, 7.72, 16.83], [-5.83, 9.28, 17.38], [-3.94, 6.11, 18.43], [-5.72, 7.61, 18.89], [-9.35, 5.01, 19.55], [-4.06, 8.85, 19.79], [-0.83, 6.04, 7.46], [-2.5, 7.53, 7.87], [-5.82, 5.02, 8.53], [-4.16, 3.46, 9.01], [-2.5, 6.72, 10.03], [-0.83, 5.13, 10.58], [-4.16, 2.6, 11.24], [-5.82, 4.19, 11.84], [-0.83, 6.02, 12.75], [-2.5, 7.62, 13.34], [-5.82, 5.07, 14.02], [-4.16, 3.47, 14.61], [-2.49, 6.77, 15.51], [-0.86, 5.14, 16.09], [-4.17, 2.63, 16.78], [-5.78, 4.25, 17.41], [-0.78, 6.0, 18.19], [-2.27, 7.67, 19.02], [-5.76, 5.27, 19.5], [-4.06, 3.93, 19.95], [-7.49, 6.04, 7.46], [0.83, 2.42, 7.87], [0.83, 5.02, 8.53], [-7.49, 8.57, 9.01], [0.83, 1.61, 10.03], [-7.49, 5.13, 10.58], [-7.49, 7.71, 11.24], [0.83, 4.19, 11.84], [-7.49, 6.02, 12.75], [0.83, 2.51, 13.34], [0.83, 5.07, 14.02], [-7.49, 8.58, 14.61], [0.81, 1.63, 15.56], [-7.49, 5.15, 16.14], [-7.47, 7.68, 16.79], [0.8, 4.13, 17.33], [-7.52, 6.0, 18.36], [0.74, 2.33, 18.62], [0.71, 5.0, 19.59], [-7.64, 8.35, 19.8], [-0.83, 0.94, 7.46], [-2.5, 2.42, 7.87], [-2.5, 5.02, 8.53], [-0.83, 3.46, 9.01], [-2.5, 1.61, 10.03], [2.5, 5.13, 10.58], [-0.83, 2.6, 11.24], [-2.5, 4.19, 11.84], [-0.83, 0.91, 12.75], [-2.5, 2.51, 13.34], [-2.5, 5.07, 14.02], [-0.83, 3.47, 14.61], [-2.53, 1.63, 15.5], [2.47, 5.13, 16.12], [-0.93, 2.56, 16.77], [-2.49, 4.2, 17.44], [-1.03, 0.87, 18.32], [-2.7, 2.5, 18.92], [-2.15, 5.12, 19.66], [-0.83, 3.18, 19.92], [-3.12, 8.13, 32.86], [-3.95, 6.85, 30.71], [-3.12, 8.13, 28.47], [-3.96, 6.85, 26.22], [-3.14, 8.07, 23.95], [-3.97, 6.67, 21.27], [-0.12, 0.47, 32.86], [2.38, 4.3, 30.71], [-0.12, 0.47, 28.47], [2.39, 4.3, 26.22], [-0.13, 0.52, 24.02], [2.38, 4.45, 21.89], [-7.45, 5.58, 32.86], [-8.28, 4.3, 30.71], [-7.44, 5.58, 28.47], [-8.27, 4.3, 26.22], [-7.46, 5.59, 23.97], [-8.36, 4.34, 21.94], [-4.78, 5.58, 32.86], [-5.61, 4.3, 30.71], [-4.78, 5.58, 28.47], [-5.62, 4.3, 26.2], [-4.8, 5.56, 23.92], [-5.71, 4.18, 21.83], [-3.78, 3.02, 32.86], [-1.29, 6.85, 30.71], [-3.78, 3.02, 28.47], [-1.29, 6.86, 26.25], [-3.79, 2.99, 24.02], [-1.24, 6.85, 21.6], [-1.12, 3.02, 32.86], [-1.95, 1.75, 30.71], [-1.12, 3.02, 28.47], [-1.95, 1.76, 26.26], [-1.07, 3.0, 24.05], [-1.94, 1.77, 21.73], [1.54, 3.02, 32.86], [0.71, 1.75, 30.71], [1.54, 3.02, 28.47], [0.72, 1.75, 26.26], [1.57, 3.01, 23.98], [0.77, 1.81, 21.61], [-5.78, 8.13, 32.86], [-6.61, 6.85, 30.71], [-5.78, 8.13, 28.47], [-6.61, 6.85, 26.23], [-5.78, 8.08, 23.95], [-6.59, 6.85, 21.66], [-2.12, 5.58, 32.86], [-2.95, 4.3, 30.71], [-2.12, 5.58, 28.47], [-2.96, 4.3, 26.23], [-2.14, 5.62, 24.0], [-2.85, 4.26, 22.01], [0.54, 5.58, 32.86], [-0.29, 4.3, 30.71], [0.55, 5.58, 28.47], [-0.28, 4.31, 26.24], [0.53, 5.62, 24.04], [-0.27, 4.4, 21.94]], "relaxed_positions_A": [[-4.16, 6.04, 7.46], [-5.83, 7.53, 7.87], [-9.15, 5.02, 8.53], [-4.16, 8.57, 9.01], [-5.82, 6.72, 10.03], [-4.16, 5.13, 10.58], [-4.16, 7.71, 11.24], [-5.82, 9.3, 11.84], [-4.16, 6.02, 12.75], [-5.82, 7.62, 13.34], [-9.15, 5.07, 14.02], [-4.16, 8.58, 14.61], [-5.79, 6.75, 15.56], [-4.13, 5.17, 16.16], [-4.08, 7.73, 16.84], [-5.82, 9.3, 17.4], [-3.97, 6.11, 18.45], [-5.7, 7.65, 18.92], [-9.35, 5.01, 19.57], [-4.03, 8.88, 19.81], [-0.83, 6.04, 7.46], [-2.5, 7.53, 7.87], [-5.82, 5.02, 8.53], [-4.16, 3.46, 9.01], [-2.5, 6.72, 10.03], [-0.83, 5.13, 10.58], [-4.16, 2.6, 11.24], [-5.82, 4.19, 11.84], [-0.83, 6.02, 12.75], [-2.5, 7.62, 13.34], [-5.82, 5.07, 14.02], [-4.16, 3.47, 14.61], [-2.49, 6.76, 15.52], [-0.85, 5.14, 16.08], [-4.18, 2.62, 16.79], [-5.78, 4.26, 17.45], [-0.77, 5.96, 18.22], [-2.29, 7.64, 19.0], [-5.76, 5.32, 19.54], [-4.11, 3.9, 19.98], [-7.49, 6.04, 7.46], [0.83, 2.42, 7.87], [0.83, 5.02, 8.53], [-7.49, 8.57, 9.01], [0.83, 1.61, 10.03], [-7.49, 5.13, 10.58], [-7.49, 7.71, 11.24], [0.83, 4.19, 11.84], [-7.49, 6.02, 12.75], [0.83, 2.51, 13.34], [0.83, 5.07, 14.02], [-7.49, 8.58, 14.61], [0.82, 1.63, 15.56], [-7.48, 5.15, 16.14], [-7.47, 7.68, 16.8], [0.81, 4.13, 17.34], [-7.54, 6.03, 18.4], [0.73, 2.37, 18.69], [0.74, 4.95, 19.59], [-7.61, 8.32, 19.86], [-0.83, 0.94, 7.46], [-2.5, 2.42, 7.87], [-2.5, 5.02, 8.53], [-0.83, 3.46, 9.01], [-2.5, 1.61, 10.03], [2.5, 5.13, 10.58], [-0.83, 2.6, 11.24], [-2.5, 4.19, 11.84], [-0.83, 0.91, 12.75], [-2.5, 2.51, 13.34], [-2.5, 5.07, 14.02], [-0.83, 3.47, 14.61], [-2.53, 1.63, 15.51], [2.49, 5.13, 16.12], [-0.92, 2.55, 16.78], [-2.49, 4.19, 17.43], [-1.01, 0.9, 18.36], [-2.73, 2.49, 18.93], [-2.21, 5.09, 19.64], [-0.88, 3.17, 19.96], [-3.12, 8.15, 32.94], [-3.95, 6.88, 30.79], [-3.12, 8.15, 28.55], [-3.96, 6.86, 26.29], [-3.13, 8.08, 24.03], [-3.97, 6.7, 21.38], [-0.12, 0.49, 32.94], [2.38, 4.32, 30.79], [-0.12, 0.49, 28.55], [2.38, 4.32, 26.3], [-0.12, 0.53, 24.08], [2.39, 4.45, 21.94], [-7.45, 5.6, 32.94], [-8.28, 4.32, 30.79], [-7.44, 5.6, 28.55], [-8.27, 4.31, 26.29], [-7.46, 5.6, 24.04], [-8.34, 4.32, 21.97], [-4.78, 5.6, 32.94], [-5.61, 4.32, 30.79], [-4.78, 5.6, 28.55], [-5.62, 4.31, 26.29], [-4.79, 5.57, 24.0], [-5.69, 4.21, 21.9], [-3.78, 3.05, 32.94], [-1.29, 6.88, 30.79], [-3.78, 3.04, 28.55], [-1.29, 6.88, 26.31], [-3.79, 3.01, 24.08], [-1.28, 6.86, 21.65], [-1.12, 3.05, 32.94], [-1.95, 1.77, 30.79], [-1.12, 3.04, 28.55], [-1.95, 1.77, 26.32], [-1.09, 3.03, 24.1], [-1.96, 1.76, 21.78], [1.54, 3.05, 32.94], [0.71, 1.77, 30.79], [1.54, 3.04, 28.55], [0.72, 1.77, 26.31], [1.55, 3.04, 24.06], [0.77, 1.78, 21.68], [-5.78, 8.15, 32.94], [-6.61, 6.88, 30.79], [-5.78, 8.15, 28.55], [-6.61, 6.87, 26.3], [-5.78, 8.11, 24.03], [-6.59, 6.85, 21.74], [-2.12, 5.6, 32.94], [-2.95, 4.32, 30.79], [-2.12, 5.6, 28.55], [-2.96, 4.32, 26.3], [-2.13, 5.62, 24.04], [-2.87, 4.27, 22.03], [0.54, 5.6, 32.94], [-0.29, 4.32, 30.79], [0.54, 5.6, 28.55], [-0.29, 4.32, 26.31], [0.55, 5.62, 24.09], [-0.26, 4.39, 21.97]], "largest_force_eV_per_A": 0.058}, "run_times": ["structure search with the learned potential PET-MAD and D3 (140 atoms): 167 s on 16 vCPUs (AMD EPYC).", "r²SCAN+rVV10 relaxation of a slab in our DFT code, 3 runs (60 to 140 atoms): 29 to 395 s each on 16 vCPUs (AMD EPYC, Intel Xeon).", "r²SCAN+rVV10 single point of a slab in our DFT code (140 atoms): 352 s on 60 vCPUs (AMD EPYC).", "r²SCAN+rVV10 single point of a slab in our DFT code, 2 runs (60 to 80 atoms): 32 to 89 s each on 16 vCPUs (AMD EPYC)."]}